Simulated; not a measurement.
{"formula": "C18H18O5", "space_group": "C2", "property": "band gap", "method": {"name": "HSE06, without phonons or spin–orbit coupling, but for the values that name the coupling", "program": "dft", "known_error": ""}, "notes": ["Coordinates of k are in the reciprocal axes of the conventional cell."], "values": {"band_gap_eV": 3.79, "gap_type": "indirect", "valence_top_at": "zone-boundary point k = (0.5, 0.5, −0.5)", "conduction_bottom_at": "Γ", "least_direct_gap_eV": 4.01, "least_direct_gap_at": "zone-boundary point k = (0.5, 0.5, −0.5)", "band_gap_with_spin_orbit_eV": 3.79}, "structure": {"cell": {"a": 15.164, "b": 4.408, "c": 11.772, "beta": 113.61}, "sites": [["C", "4c", 0.0002, 0, 0.9013], ["C", "4c", 0.0137, 0.8046, 0.8053], ["C", "4c", 0.0876, 0.4261, 0.6691], ["C", "4c", 0.1272, 0.2267, 0.6114], ["C", "4c", 0.141, 0.5019, 0.7935], ["C", "4c", 0.2187, 0.1018, 0.6749], ["C", "4c", 0.2332, 0.379, 0.858], ["C", "4c", 0.2287, 0.6806, 0.2005], ["C", "4c", 0.2439, 0.3919, 0.3902], ["H", "4c", 0.0038, 0.9424, 0.7239], ["H", "4c", 0.0165, 0.5202, 0.6193], ["H", "4c", 0.0374, 0.6157, 0.2225], ["H", "4c", 0.0683, 0.1218, 0.1422], ["H", "4c", 0.0584, 0.1686, 0.9366], ["H", "4c", 0.0877, 0.1655, 0.5148], ["H", "4c", 0.1582, 0.5829, 0.1495], ["H", "4c", 0.2051, 0.8387, 0.5137], ["H", "4c", 0.2278, 0.9386, 0.0454], ["O", "2a", 0, 0.8158, 0], ["O", "4c", 0.1103, 0.6892, 0.8597], ["O", "4c", 0.1633, 0.2802, 0.3477]], "relaxed_in": "r²SCAN+rVV10", "starting_structure": "a measured one from the Crystallography Open Database"}, "ground_state": {"method": "r²SCAN+rVV10", "program": "dft", "energy_above_hull_meV_per_atom": 228, "band_gap_eV": 3.02, "magnetic_order": "none"}, "notes_on_the_results": {"notes": ["Spin–orbit coupling doesn't change the gap in r²SCAN on this structure, and so is taken not to change HSE06's.", "The remaining notes are on the crystal's structure and ground state.", "Its volume ends 5% smaller than in the measured structure from which it began. The calculation leaves out thermal and zero-point expansion."]}, "run_times": {"this_property": ["HSE06 single point with band energies (41 atoms, 24 k-points, bands at 4 k-points): 27 s on 16 vCPUs (AMD EPYC).", "r²SCAN single point (41 atoms, 30 k-points): 15 s on 4 vCPUs (AMD EPYC).", "r²SCAN single point (41 atoms, 120 k-points): 17 s on 16 vCPUs (AMD EPYC).", "r²SCAN single point with band energies, 2 runs (41 atoms, 30 k-points): 7 s (bands at 13 k-points) and 14 s (bands at 64 k-points) on 16 vCPUs (AMD EPYC).", "r²SCAN+SOC single point with band energies (41 atoms, 30 k-points, with a search for the band edges over many further k-points): 73 s on 16 vCPUs (AMD EPYC).", "Together these used 38 vCPU-minutes.", "Of these, the runs added for a study of the band edges with spin–orbit coupling (methods run: r²SCAN, r²SCAN+SOC) used 31 vCPU-minutes.", "A calculation may also rest on runs that weren't added for it."]}}